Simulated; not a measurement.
{"formula": "C13H15N3S", "space_group": "Cc", "property": "Bader charges", "method": {"name": "r²SCAN+rVV10, with Bader's analysis of the density", "program": "our DFT code", "known_error": "In our tests on over 100 crystals, our DFT code's and VASP's mean charges of an element differed by 0.01 e in the median, and by about 0.3 e at most, in perchlorates, where our DFT code's match a calculation with all the electrons."}, "notes": ["Sites are numbered by element in the order of the structure's list, and are given only where an element's atoms differ by 0.05 e or more.", "A Bader charge is not an oxidation state: in a salt it's usually smaller, and in an alloy it also counts how the atoms share the space.", "Our own script averages the atoms' charges, and gives any maximum of the density on a bond between two like atoms of a non-metal or metalloid to those atoms.", "The remaining notes are on the crystal's structure and ground state.", "In a crystal of molecules, the gap in r²SCAN+rVV10 was typically 35 to 45% narrower than by G₀W₀ in our tests."], "structure": {"cell": {"a": 17.258, "b": 5.054, "c": 14.587, "beta": 112.83}, "sites": [["C", "4a", 0, -0.0051, 0], ["C", "4a", 0.0115, 0.1716, 0.1573], ["C", "4a", 0.0328, 0.1831, 0.0746], ["C", "4a", 0.1086, 0.4683, 0.7544], ["C", "4a", 0.1138, 0.3373, 0.8401], ["C", "4a", 0.1661, 0.1309, 0.9012], ["C", "4a", 0.226, 0.0175, 0.3876], ["C", "4a", 0.2453, 0.2759, 0.5448], ["C", "4a", 0.273, 0.2321, 0.459], ["C", "4a", 0.3277, 0.2039, 0.2894], ["C", "4a", 0.4239, 0.2937, 0.089], ["C", "4a", 0.4457, 0.3001, 0.0068], ["C", "4a", 0.4568, 0.4776, 0.1648], ["H", "4a", 0.0159, 0.0033, 0.9352], ["H", "4a", 0.0726, 0.3387, 0.0661], ["H", "4a", 0.1436, 0.4521, 0.7077], ["H", "4a", 0.153, 0.0907, 0.9667], ["H", "4a", 0.1788, 0.3293, 0.518], ["H", "4a", 0.2544, 0.0987, 0.5907], ["H", "4a", 0.2665, 0.4178, 0.4179], ["H", "4a", 0.282, 0.4353, 0.5922], ["H", "4a", 0.3033, 0.4051, 0.2831], ["H", "4a", 0.3406, 0.1893, 0.488], ["H", "4a", 0.3437, 0.1592, 0.2258], ["H", "4a", 0.3847, 0.1843, 0.3564], ["H", "4a", 0.3815, 0.1422, 0.0948], ["H", "4a", 0.4206, 0.1563, 0.9475], ["H", "4a", 0.4419, 0.4722, 0.2302], ["N", "4a", 0.011, 0.3774, 0.3049], ["N", "4a", 0.0446, 0.3573, 0.2355], ["N", "4a", 0.0525, 0.442, 0.8676], ["S", "4a", 0.2494, 0.0396, 0.7826]], "relaxed_in": "r²SCAN+rVV10", "starting_structure": "a measured one from the Crystallography Open Database"}, "values": {"mean_charges_e": {"C": 0.06, "H": 0.05, "N": -0.54, "S": 0.06}, "charges_of_unlike_sites_e": {"C1": -0.03, "C2": 0.32, "C3": -0.01, "C4": 0.4, "C5": 0.43, "C6": 0.01, "C7": -0.2, "C8": -0.01, "C9": 0.04, "C10": -0.14, "C11": -0.03, "C12": -0.03, "C13": 0.0, "H1": 0.09, "H2": 0.07, "H3": 0.13, "H4": 0.06, "H5": 0.03, "H6": -0.01, "H7": 0.04, "H8": 0.02, "H9": 0.07, "H10": 0.02, "H11": 0.05, "H12": 0.07, "H13": 0.04, "H14": 0.06, "H15": 0.09, "N1": -0.1, "N2": -0.92, "N3": -0.6}, "mean_basin_volumes_Å3": {"C": 10.1, "H": 6.3, "N": 12.5, "S": 25.9}}, "ground_state": {"method": "r²SCAN+rVV10", "program": "our DFT code", "energy_above_hull_meV_per_atom": 220, "magnetic_order": "none"}, "run_times": {"this_property": ["Our DFT code, r²SCAN+rVV10 single point with Bader charges (64 atoms, 100 k-points): 54 s on 16 vCPUs (AMD EPYC)."]}}